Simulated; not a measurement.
{"formula": "Ni3Al2", "space_group": "P4/mmm", "property": "relaxed structure and formation energy", "method": {"name": "r²SCAN", "program": "dft", "known_error": "On magnetic metals in our tests, it missed measured formation enthalpies by 0.08 eV per atom and volumes by 2% on average. Its competing phases and elements may have used any of our builds. Put on one zero, their energies agreed within 0.13 meV per atom in nine of ten, but about one magnetic run in fifty ended in another state."}, "notes": ["A learned potential took the relaxation's first steps, and DFT finished it. No distortion of lower symmetry was looked for, except any that an order of spins or orbitals brings, so the crystal may be unstable against one.", "The hull is built from a list of measured and predicted phases of these elements, in the same method. Most of those were relaxed by a learned potential and then loosely by DFT, which in a few left the potential's cell as it was.", "In our tests the cohesive energies of 22 transition metals missed by 0.4 eV per atom on average, and a compound carries its elements' errors in proportion.", "The states at the Fermi level are averaged over about 0.1 eV.", "A label such as Ni1 counts that element's sites, in the structure's order.", "The formation energy is relative to ferromagnetic fcc Ni and fcc Al.", "Our list of phases has no other structure of this formula, so none was compared.", "The relaxed crystal is itself among the listed phases, one from the Materials Project.", "r²SCAN can give a metal moments that are too large, or that the real one lacks, and can choose the wrong order."], "caution": "Some of these results are doubtful; see the notes after them.", "structure": {"cell": {"a": 2.866, "c": 13.96}, "sites": [["Ni", "1a", 0, 0, 0], ["Ni", "1d", 0.5, 0.5, 0.5], ["Ni", "2g", 0, 0, 0.2048], ["Ni", "2g", 0, 0, 0.4042], ["Al", "2h", 0.5, 0.5, 0.1025], ["Al", "2h", 0.5, 0.5, 0.3089]], "relaxed_in": "r²SCAN", "before_relaxation": {"source": "a calculated one from the Materials Project", "space_group": "P4/mmm", "cell": {"a": 2.869, "c": 13.902}, "sites": [["Ni", "1a", 0, 0, 0], ["Ni", "1d", 0.5, 0.5, 0.5], ["Ni", "2g", 0, 0, 0.2046], ["Ni", "2g", 0, 0, 0.4039], ["Al", "2h", 0.5, 0.5, 0.1022], ["Al", "2h", 0.5, 0.5, 0.3086]]}}, "values": {"formation_energy_eV_per_atom": -0.523, "energy_above_hull_meV_per_atom": 59, "cohesive_energy_eV_per_atom": 4.75, "band_gap_eV": 0.0, "states_at_fermi_level_per_eV_per_atom": 0.54, "unenhanced_sommerfeld_coefficient_mJ_per_K2_per_mol_of_atoms": 1.27, "density_g_per_cm3": 6.66, "volume_Å3_per_atom": 11.47, "magnetic_order": "ferromagnetic", "kind_of_order_is_decided_in_this_method": false, "net_moment_μB_per_formula_unit": 0.23, "dimensions_of_bonding": 3, "is_polar": false, "nearest_neighbours_Å": {"Ni–Al": 2.42, "Ni–Ni": 2.43}, "neighbours": {"Ni1": "8 Al at 2.48 Å and 6 Ni (2 at 2.86 and 4 at 2.87 Å)", "Ni2": "12 Ni (8 at 2.43 and 4 at 2.87 Å) and 2 Al at 2.67 Å", "Ni3": "8 Al (4 at 2.48 and 4 at 2.49 Å) and 6 Ni (1 at 2.78, 1 at 2.86 and 4 at 2.87 Å)", "Ni4": "4 Al at 2.42 Å and 10 Ni at 2.43 to 2.87 Å", "Al1": "8 Ni at 2.48 Å and 6 Al (1 at 2.86, 4 at 2.87 and 1 at 2.88 Å)", "Al2": "9 Ni (4 at 2.42, 4 at 2.49 and 1 at 2.67 Å) and 5 Al (4 at 2.87 and 1 at 2.88 Å)"}, "lowest_mixture_of_other_formulas": [{"formula": "Ni5Al3", "space_group": "Cmmm", "share_of_atoms": 0.8, "formation_energy_eV_per_atom": -0.559, "structure_is_from": "the Materials Project"}, {"formula": "NiAl", "space_group": "Pm-3m", "share_of_atoms": 0.2, "formation_energy_eV_per_atom": -0.676, "structure_is_from": "the Materials Project"}], "energy_above_that_mixture_meV_per_atom": 59}, "notes_on_the_results": {"notes": ["The magnetic order is undecided, since the lowest states are too close to rank with confidence."]}, "run_times": {"relaxation_and_ground_state": ["The learned potential PET-OMat, first guess at the structure, which DFT may not use (10 atoms): 12 s on 4 vCPUs (AMD EPYC).", "r²SCAN single point, 9 runs: from 11 s (10 atoms, 72 k-points, spin-polarised) to 44 s (20 atoms, 144 k-points, spin-polarised, light settings) on 4 vCPUs (Intel Xeon), summing to 3.6 min.", "r²SCAN single point, 4 runs (spin-polarised): from 6 s (10 atoms, 864 k-points) to 59 s (40 atoms, 108 k-points, light settings) on 16 vCPUs, summing to 1.8 min.", "r²SCAN relaxation (10 atoms, 324 k-points, spin-polarised, 5 steps): 10 s on 16 vCPUs (Intel Xeon).", "r²SCAN single point, 3 runs (spin-polarised, light settings): from 32 s (20 atoms, 144 k-points) to 35 s (40 atoms, 72 k-points) on 16 vCPUs (AMD EPYC), summing to 1.7 min.", "r²SCAN single point with band energies (10 atoms, 784 k-points, bands at 198 k-points, spin-polarised): 10 s on 16 vCPUs (AMD EPYC).", "Together these used 76 vCPU-minutes."]}}